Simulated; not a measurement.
{"formula": "TaRuS4", "space_group": "Amm2", "property": "one free layer's structure and bands, and the energy to peel it off the crystal", "method": {"name": "r²SCAN+rVV10", "program": "dft", "known_error": "In our tests its exfoliation energies lay within the wide scatter of measurements for three crystals and 35% under the one measurement for a fourth, and of gapless layers only graphene has been compared, whose work function it put 0.3 eV too low."}, "notes": ["The layer's values leave out spin–orbit coupling.", "The shortest contact between the crystal's layers is S–S.", "The layer was relaxed with about 14 Å of vacuum between its images, keeping its symmetry, and wasn't tested for distortions or unstable vibrations. Its cell is converged to about 0.3% by its stress, with any steps made between relaxations in fixed cells.", "The space group and the ground state are the bulk crystal's, as are the sizes of the errors in the later notes, though their warnings about the method hold for the layer too."], "caution": "Some of these results are doubtful; see the notes after them.", "values": {"exfoliation_energy_meV_per_Å2": 22.3, "exfoliation_energy_meV_per_atom": 68, "exfoliation_energy_from_a_better_stacking_meV_per_Å2": 23.1, "layer_band_gap_eV": 0.0, "layer_states_at_fermi_level_per_eV_per_atom": 0.31, "layer_work_function_eV": 5.19, "layer_magnetic_order": "none", "layer_thickness_between_outermost_nuclei_Å": 3.13, "layer_strain_when_freed_percent": {"least": -0.4, "greatest": 0.2}, "layer_spacing_in_the_crystal_Å": 6.13, "shortest_contact_between_layers_Å": 3.51}, "structure": {"free_layer": {"layer_group_in_its_standard_setting": "pm2m", "cell": {"a": 3.321, "b": 5.469, "gamma": 90.0}, "columns": ["element", "x", "y", "height_Å"], "atoms": [["Ru", 0.0, 0.1632, 0.0], ["Ta", 0.5, 0.6704, 0.0], ["S", 0.0, 0.8358, -1.566], ["S", 0.5, 0.3217, -1.481], ["S", 0.5, 0.3217, 1.481], ["S", 0.0, 0.8358, 1.566]], "relaxed_in": "r²SCAN+rVV10"}, "bulk_crystal": {"cell": {"a": 3.333, "b": 12.255, "c": 5.458}, "sites": [["Ru", "2a", 0, 0, 0], ["Ta", "2b", 0.5, 0, 0.4935], ["S", "4d", 0, 0.1277, 0.3281], ["S", "4e", 0.5, 0.1207, 0.8429]], "relaxed_in": "r²SCAN+rVV10", "starting_structure": "a calculated one from the Open Quantum Materials Database"}}, "ground_state": {"method": "r²SCAN+rVV10", "program": "dft", "energy_above_hull_meV_per_atom": 97, "magnetic_order": "none"}, "notes_on_the_results": {"notes": ["By an estimate from runs of rigid layers, the crystal would gain 0.8 meV/Å² by sliding its layers to another stacking.", "The remaining notes are on the crystal's structure and ground state.", "Another structure of this formula, one built by analogy with a form of TaRuTe₄, in space group Pmn2_1, lies 12 meV per atom below the crystal."]}, "run_times": {"this_property": ["r²SCAN+rVV10 single point, 25 runs (6 atoms, 1,870 k-points): 15 to 39 s each on 16 vCPUs (AMD EPYC), summing to 10 min.", "r²SCAN+rVV10 single point, 4 runs (6 atoms, 170 k-points, cell with vacuum): from 22 s to 60 s (spin-polarised) on 4 vCPUs (AMD EPYC), summing to 2.4 min.", "r²SCAN+rVV10 relaxation in a fixed cell, 4 runs (6 atoms, 170 k-points, cell with vacuum): from 10 s to 15 s (both of those: 4 steps) on 16 vCPUs (AMD EPYC), summing to 52 s.", "r²SCAN+rVV10 single point with band energies (6 atoms, 170 k-points, bands at 166 k-points, cell with vacuum): 17 s on 16 vCPUs (AMD EPYC).", "Together these used 3.2 vCPU-hours."]}}